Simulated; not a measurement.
{"formula": "CuWO4", "space_group": "P-1", "property": "the elastic constants, and the bulk, shear and Young's moduli", "method": {"name": "small strains, starting from the crystal as relaxed in optB86b-vdW", "program": "VASP 6.6.1", "run_in": "optB86b-vdW", "as_run": ["VASP strained the relaxed crystal, in optB86b-vdW."], "by_quantity": ["bulk modulus: optB86b-vdW, Hill's mean"], "in_general": "The cell is strained slightly along each independent direction, its atoms are relaxed, and the elastic constants are read from the stresses, in the ground state's own method and magnetic order. The moduli are Hill's means for a dense polycrystal at 0 K. They say how a perfect crystal gives at first, and nothing of when it yields or breaks. Our DFT code, VASP or ABINIT gives the forces and stresses, and our own scripts fit the constants to them. Outside our DFT code they also relax the atoms, and they correct VASP's stress for its cutoff."}, "notes": ["VASP strained the relaxed crystal, in optB86b-vdW."], "caution": "Some of these results are doubtful; see the notes after them.", "structure": {"cell": {"a": 4.705, "b": 4.899, "c": 5.905, "alpha": 87.65, "beta": 82.49, "gamma": 87.07}, "sites": [["Cu", "2i", 0.0042, 0.2502, 0.342], ["W", "2i", 0.482, 0.2533, 0.8286], ["O", "2i", 0.2327, 0.9058, 0.3808], ["O", "2i", 0.2505, 0.4288, 0.6477], ["O", "2i", 0.2814, 0.9461, 0.9116], ["O", "2i", 0.2845, 0.4297, 0.119]], "relaxed_in": "optB86b-vdW", "starting_structure": "a measured one from the Crystallography Open Database"}, "values": {"bulk_modulus_in_GPa": 110, "shear_modulus_in_GPa": 53, "Young's_modulus_in_GPa": 138}, "notes_on_the_results": {"notes": ["Elastic constants in GPa (atoms relaxed under strains of about 1%, x along a and y in the plane of a and b): C₁₁ = 173, C₁₂ = 104, C₁₃ = 97.6, C₂₂ = 280, C₂₃ = 104, C₃₃ = 180, C₄₄ = 71.2, C₅₅ = 51.8, C₆₆ = 72.0, C₁₄ = −6.4, C₁₅ = −47.1, C₁₆ = −34.7, C₂₄ = −21.7, C₂₅ = −19.1, C₂₆ = −54.0, C₃₄ = −25.4, C₃₅ = −45.7, C₃₆ = −12.2, C₄₅ = 6.0, C₄₆ = 0.8, C₅₆ = −2.9.", "A polycrystal, by Hill's mean: bulk modulus 110 GPa, shear modulus 53.5 GPa, Young's modulus 138 GPa, Poisson's ratio 0.29. The crystal is so anisotropic that the mean is only a rough guide, since Reuss's and Voigt's bounds put the bulk modulus between 81.6 and 138 GPa."]}, "run_times": {"this_calculation": ["The learned potential PET-OMat, finite-difference Hessian to precondition DFT's relaxation, 13 runs (24 atoms): 10 to 14 s each on 4 vCPUs (Intel Xeon), summing to 2.5 min.", "VASP, optB86b-vdW relaxation in a fixed cell for the elastic constants, 13 runs (24 atoms, 210 k-points, spin-polarised): from 29 min (2 steps) to 59 min (4 steps) on 32 vCPUs, summing to 10 h.", "Together these used 324 vCPU-hours."]}}